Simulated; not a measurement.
{"formula": "Mg3Pd3Ga2", "space_group": "Cmcm", "property": "plasma frequency and Fermi velocity", "method": {"name": "r²SCAN", "program": "The DFT code and BoltzTraP2 26.3.1", "known_error": "In our tests on 28 metals, its plasma frequencies missed the measured ones by 13% in the median and were mostly too high, most of all in the magnets Fe and FeSn, at 1.7 and 2.6 times the measured."}, "notes": ["BoltzTraP2 interpolated the bands from 2564 irreducible k-points. The sums over the Fermi surface are at 300 K, without spin–orbit coupling. The plasma frequency is Drude's, unscreened. All electrons are taken to have one mean free path λ, which isn't calculated. Correlations that make electrons heavier are left out."], "structure": {"cell": {"a": 4.173, "b": 9.953, "c": 13.121}, "sites": [["Mg", "4c", 0, 0.1827, 0.25], ["Mg", "8f", 0, 0.4413, 0.1109], ["Pd", "4c", 0, 0.8981, 0.25], ["Pd", "8f", 0, 0.112, 0.0576], ["Ga", "8f", 0, 0.2602, 0.6]], "relaxed_in": "r²SCAN", "starting_structure": "a calculated one from the Alexandria database"}, "values": {"plasma_frequency_eV": 5.38, "rms_fermi_velocity_1e5_m_per_s": 7.8, "resistivity_times_mean_free_path_1e-16_ohm_m2": 14.1, "lowest_plasma_frequency_eV": 4.4, "highest_plasma_frequency_eV": 6.35, "resistivity_times_mean_free_path_along_best_axis_1e-16_ohm_m2": 10.3, "resistivity_times_mean_free_path_along_worst_axis_1e-16_ohm_m2": 20.5}, "ground_state": {"method": "r²SCAN", "program": "dft", "energy_above_hull_meV_per_atom": 50, "magnetic_order": "none"}, "notes_on_the_results": {"notes": ["The plasma frequency is 6.35 eV along a, 5.23 along c and 4.40 along b, with a root mean square of 5.38. On their own k-mesh, these sums have 0.31 states per eV and atom at the Fermi level.", "The resistivity times λ is 10.3 × 10⁻¹⁶ Ω m² along a, 14.7 along c and 20.5 along b, with a harmonic mean of 14.1."]}, "run_times": {"this_property": ["r²SCAN single point with band energies, 11 runs (16 atoms, 160 k-points): from 10 s (bands at 60 k-points) to 1.7 min (bands at 969 k-points) on 16 vCPUs, summing to 6.1 min.", "BoltzTraP2, band interpolation and Boltzmann transport, 5 runs (16 atoms, 9 bands): from 6 s (60 irreducible k-points) to 41 s (2,564 irreducible k-points) on 4 vCPUs (Intel Xeon), summing to 78 s.", "Together these used 1.7 vCPU-hours."]}}